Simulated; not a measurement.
{"material": "amorphous Si₂₄Se₇₆", "nominal_atomic_percent": {"Se": 76.0, "Si": 24.0}, "how_its_cells_were_made": "A learned potential (a NEP) cooled 6 melts of about 100 atoms (starting temperature 1200 K) at 0.7 K/ps, under 0.3 GPa, and another, PET-MAD, annealed them. VASP, in r²SCAN+rVV10 without spin, then relaxed each glass's atoms and volume at 0 K. The melts were cooled under a load, which was chosen to bring six trial glasses near their measured densities. So fast a quench leaves more disorder than a real glass has, and the composition may really crystallise or unmix.", "cell": "Number 1 of 6. One cell's values scatter about the glass's.", "atoms_in_the_cell": {"Se": 76, "Si": 24}, "structure": {"method": "A learned potential's quench, last relaxed in r²SCAN+rVV10 by our DFT code.", "cubic_cell_side_angstrom": 14.495, "positions_angstrom": {"Se": [[3.67, 13.57, 1.39], [0.78, 12.67, 7.23], [9.8, 12.66, 9.05], [10.45, 9.54, 1.34], [8.32, 0.43, 6.39], [0.14, 3.32, 11.69], [5.06, 7.83, 5.12], [2.29, 10.94, 10.32], [1.14, 6.52, 13.09], [7.98, 3.53, 13.96], [6.87, 8.63, 1.94], [8.62, 8.92, 11.77], [6.89, 14.47, 3.16], [7.31, 10.84, 5.32], [2.82, 1.56, 6.61], [7.88, 13.04, 10.36], [4.77, 14.31, 8.91], [6.4, 9.33, 11.14], [7.14, 4.73, 3.69], [11.89, 6.54, 14.2], [11.66, 3.3, 14.14], [9.95, 4.15, 6.38], [1.24, 10.39, 4.33], [9.89, 3.61, 12.6], [12.88, 0.46, 1.29], [10.18, 6.2, 9.41], [0.98, 0.07, 10.05], [9.35, 7.4, 4.49], [9.01, 6.63, 11.45], [9.52, 0.34, 0.28], [0.42, 4.24, 1.27], [11.81, 0.21, 6.73], [5.96, 1.04, 14.13], [13.34, 7.86, 3.16], [12.47, 10.55, 5.65], [5.02, 8.34, 12.77], [0.67, 8.97, 7.71], [1.45, 6.09, 9.7], [1.28, 6.46, 0.92], [13.33, 11.74, 2.11], [5.16, 1.65, 3.53], [5.81, 5.4, 11.55], [6.05, 12.38, 9.04], [7.05, 5.89, 7.26], [1.68, 1.82, 3.09], [10.4, 2.1, 3.63], [4.0, 3.91, 12.12], [0.49, 12.56, 13.24], [7.12, 12.03, 0.46], [4.9, 0.46, 6.59], [13.56, 4.11, 4.82], [13.05, 8.13, 10.89], [12.71, 4.38, 10.78], [7.44, 9.53, 7.29], [10.09, 6.1, 2.6], [12.25, 0.44, 11.92], [7.91, 3.0, 9.39], [1.34, 0.58, 5.08], [13.04, 11.78, 10.11], [2.02, 1.47, 13.5], [12.97, 6.3, 7.57], [2.42, 5.54, 4.01], [3.5, 3.0, 10.0], [9.94, 1.83, 9.63], [4.02, 10.0, 14.13], [10.31, 13.11, 3.61], [4.14, 8.11, 8.75], [3.9, 11.02, 6.81], [11.27, 11.75, 13.31], [3.86, 13.31, 12.1], [0.23, 2.95, 8.04], [6.04, 3.08, 5.08], [14.15, 9.45, 14.22], [6.79, 5.54, 13.68], [2.2, 5.63, 6.38], [4.6, 11.02, 3.12]], "Si": [[13.64, 6.22, 9.77], [8.37, 5.53, 5.41], [5.2, 9.13, 7.01], [12.29, 10.55, 0.45], [3.88, 0.19, 13.9], [10.76, 0.36, 2.21], [9.91, 0.2, 8.0], [1.36, 3.81, 9.84], [0.15, 10.66, 6.31], [5.95, 13.85, 1.21], [10.21, 0.36, 5.1], [5.64, 10.42, 1.19], [8.78, 4.78, 8.24], [0.91, 3.93, 3.48], [13.57, 10.08, 3.67], [12.97, 12.77, 12.18], [11.58, 7.62, 1.73], [1.74, 14.13, 12.13], [0.07, 4.84, 6.73], [13.58, 7.58, 13.08], [11.57, 1.03, 14.02], [2.69, 9.84, 8.36], [6.07, 9.47, 3.91], [0.67, 12.35, 9.49]]}}, "density": {"method": "The volume that VASP's r²SCAN+rVV10 gave after the learned potential's quench.", "known_error": "It was about 4% under the measured density in 32 chalcogenide glasses and films.", "g_per_cm3": 3.64}, "thermal_conductivity": {"method": "Calculated by the harmonic theory of Allen and Feldman, in r²SCAN+rVV10 without spin, by our plane-wave PAW DFT code. That relaxed the cell's atoms again at its volume, to 0.003 eV/Å, and found its force constants by perturbation theory, at 300 eV and Γ. They were interpolated to 4×4×4 wavevectors, with the long-ranged forces of the Born charges. A mode's diffusivity sums its couplings to the others by the heat flux, and we gave that sum's delta function a Gaussian's standard deviation of 0.43 meV, which is four spacings of the lower half of the modes. The modes have Bose–Einstein statistics, and the structure is frozen at every temperature. Anharmonicity, the long free paths of sound waves, any electrons' heat and a film's interfaces are left out.", "known_error": "It usually reads low, and it failed its check on changes. For about 35 chalcogenide glasses and films at room temperature, it gave a median of about 0.75 of the measured value, and 0.6 to 1.15 for eight in ten. Most bulk selenides read about 0.7, as did Ge₂Sb₂Te₅, the best-measured film, while one laboratory's films and two Te-rich glasses mostly read high. It followed the changes among bulk Ge–Ga–Se glasses, but among like tellurides it did worse than assuming none. Other temperatures are unchecked, and many such glasses soften or crystallise below 600 K.", "at_300_k_w_per_m_k": 0.145, "along_x_y_and_z_at_300_k_w_per_m_k": [0.108, 0.132, 0.195], "by_temperature_w_per_m_k": {"100 K": 0.121, "150 K": 0.132, "200 K": 0.138, "250 K": 0.142, "300 K": 0.145, "400 K": 0.148, "500 K": 0.15, "600 K": 0.151}}, "dielectric_response": {"method": "Perturbation theory in r²SCAN+rVV10 by our DFT code, on one shifted k-point, with the ions' part from the harmonic modes at Γ. One soft mode can dominate that part in a cell.", "known_error": "These weren't checked against measurements, and defect levels in a quenched cell's gap can inflate them. In 99 chalcogenide cells the electronic constant was a median 6% above that of a method in VASP, and the static one 9%.", "electronic_dielectric_constant": 5.32, "static_dielectric_constant": 6.64, "mean_born_charges_e": {"Se": -0.72, "Si": 2.28}}, "run_times": ["r²SCAN+rVV10 relaxation, perturbation theory with a field and Allen–Feldman sums in our DFT code (100 atoms): 676 s on 16 vCPUs (AMD EPYC)."]}